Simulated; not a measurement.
{"formula": "BaIr3Sn2", "space_group": "P6/mmm", "property": "Mössbauer parameters", "of": {"nucleus": "193Ir"}, "method": {"name": "r²SCAN", "program": "dft", "known_error": "These runs use's own PAW data, which differ from the ground state's."}, "notes": ["Spin–orbit coupling is left out, which can move the gradients at and beside Ir and Sn. In our tests it moved some heavy elements' by next to nothing, and Bi's in Bi₂Se₃ by over half."], "structure": {"cell": {"a": 5.978, "c": 4.075}, "sites": [["Ba", "1a", 0, 0, 0], ["Ir", "3g", 0.5, 0, 0.5], ["Sn", "2c", "1/3", "2/3", 0]], "relaxed_in": "r²SCAN", "starting_structure": "a calculated one from the Alexandria database"}, "values": {"sites": {"Ir": {"isomer_shift_mm_per_s": -0.9, "quadrupole_splitting_mm_per_s": 0.7, "Vzz_1e21_V_per_m2": 4.56, "asymmetry": 0.04, "Vzz_axis": "along c"}}}, "ground_state": {"method": "r²SCAN", "program": "dft", "energy_above_hull_meV_per_atom": 89, "magnetic_order": "none"}, "notes_on_the_results": {"notes": ["The parameters are for atoms at rest. Velocities are for the γ ray of 73 keV. The splitting has the sign of eQVzz, for the ground level's tabulated quadrupole moment Q of +751 mb (Stone, IAEA, INDC(NDS)-0833, 2021).", "At Ir, a coarser mesh of k-points changes the quadrupole splitting by 0.16 mm/s.", "By Löwdin's projections in the DFT code, Ir's d orbitals hold 8.22 electrons, and dxy + dx²−y² − (dxz + dyz)/2 − dz² is 0.00, with z along the axis of Vzz. These counts move charge from anions to cations, so they compare only between sites with like neighbours, and to about 0.03 electron. A positive imbalance makes Vzz more positive, but uneven p orbitals, which aren't counted, often outweigh it.", "The isomer shift is against Ir metal, from the density at the nucleus by a straight line that is fitted to the measured shifts of 7 sites. So few sites make the known error itself unsure, and five of them are complex ions, which we calculated in salts of our own choice."]}, "run_times": {"this_property": ["r²SCAN single point with electric field gradients (6 atoms, 3,920 k-points): 45 s on 4 vCPUs (Intel Xeon).", "r²SCAN single point with electric field gradients on a coarser k-mesh as a check (6 atoms, 1,936 k-points): 32 s on 4 vCPUs (Intel Xeon).", "r²SCAN single point (6 atoms, 972 k-points): 30 s on 4 vCPUs (Intel Xeon).", "Together these used 7.1 vCPU-minutes."]}}